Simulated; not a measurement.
{"formula": "Mg2Si", "space_group": "Fm-3m", "property": "the elastic constants, and the bulk, shear and Young's moduli", "method": {"name": "small strains, starting from the crystal as relaxed in LAK", "program": "VASP 6.6.1", "run_in": "LAK", "as_run": ["VASP strained the relaxed crystal, in LAK."], "in_general": "The cell is strained slightly along each independent direction, its atoms are relaxed, and the elastic constants are read from the stresses, in the ground state's own method and magnetic order. The moduli are Hill's means for a dense polycrystal at 0 K. They say how a perfect crystal gives at first, and nothing of when it yields or breaks. Our DFT code, VASP or ABINIT gives the forces and stresses, and our own scripts fit the constants to them. Outside our DFT code they also relax the atoms, and they correct VASP's stress for its cutoff."}, "notes": ["VASP strained the relaxed crystal, in LAK."], "structure": {"cell": {"a": 6.314}, "sites": [["Mg", "8c", 0.25, 0.25, 0.25], ["Si", "4a", 0, 0, 0]], "relaxed_in": "LAK", "starting_structure": "a measured one from the Crystallography Open Database"}, "values": {"bulk_modulus_in_GPa": 62, "shear_modulus_in_GPa": 55, "Young's_modulus_in_GPa": 128}, "notes_on_the_results": {"notes": ["Elastic constants in GPa (atoms relaxed under strains of about 1%): C₁₁ = 136, C₁₂ = 24.7, C₄₄ = 55.1.", "A polycrystal, by Hill's mean: bulk modulus 61.8 GPa, shear modulus 55.3 GPa, Young's modulus 128 GPa, Poisson's ratio 0.16."]}, "run_times": {"this_calculation": ["The learned potential PET-OMat, finite-difference Hessian to precondition DFT's relaxation, 2 runs (3 atoms): 11 s each on 4 vCPUs (AMD EPYC).", "VASP, LAK relaxation in a fixed cell for the elastic constants, 2 runs (3 atoms, 9×9×9 k-mesh, 2 steps): 47 to 57 s each on 16 vCPUs (AMD EPYC).", "Together these used 29 vCPU-minutes."]}}